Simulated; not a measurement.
{"formula": "TlNdTe2", "space_group": "R-3m", "property": "refractive index and optical absorption", "method": {"name": "r²SCAN+rVV10 by independent particles, moved to HSE06's gap, without excitons, local fields, phonons or spin–orbit coupling", "program": "our DFT code"}, "notes": ["If p, d or f levels of Tl and Te form a band edge, spin–orbit coupling mixes them, which can brighten a weak or forbidden transition, though not one that parity forbids. The 4f electrons of Nd are held in the core, so every transition from or to them is missing, and the real crystal can absorb light below these onsets.", "The onsets share the error of HSE06's gap. In our tests on six semiconductors with 4f electrons in the core, HSE06's gap was narrower than the measured one, mostly an edge of absorption, by 0.35 eV on average and by up to 0.6.", "Coordinates of k are in the reciprocal axes of the conventional cell.", "The remaining notes are on the crystal's structure and ground state.", "Nd is calculated as trivalent, with its 4f electrons held in the core, so their moment and levels are left out. Its PAW file is pslibrary's, regenerated with an added f projector that was set by agreement with VASP.", "Without spin–orbit coupling, a narrow gap in r²SCAN+rVV10 of a compound of Sb, Te, Hg or Tl can be too wide as well as too narrow.", "With spin–orbit coupling a gap in r²SCAN+rVV10 is usually too narrow, so it needn't be nearer the real one than the gap without.", "The ground state's values with spin–orbit coupling are our DFT code's without it, plus the changes that VASP finds in r²SCAN, since our DFT code can't add it with our PAW files that hold 4f electrons in the core."], "caution": "Some of these results are doubtful; see the notes after them.", "structure": {"cell": {"a": 4.529, "c": 24.226}, "sites": [["Tl", "3a", 0, 0, 0], ["Nd", "3b", 0, 0, 0.5], ["Te", "6c", 0, 0, 0.2412]], "relaxed_in": "r²SCAN+rVV10", "starting_structure": "a calculated one from the Materials Project"}, "values": {"refractive_index_at_long_wavelengths": 2.99, "electronic_permittivity": 8.96, "refractive_index_at_589_nm": 3.53, "refractive_index_at_589_nm_by_polarisation": {"across c": 3.52, "along c": 3.54}, "birefringence_at_long_wavelengths": 0.018, "birefringence_at_589_nm": 0.016, "abbe_number": null, "onset_of_direct_absorption_at_1_per_μm_eV": 2.2, "onset_above_band_gap_eV": 1.27, "onset_of_direct_absorption_at_10_per_μm_eV": 2.77, "direct_absorption_at_589_nm_per_μm": 0.083, "efficiency_of_an_ideal_solar_cell_0.5_μm_thick_by_direct_absorption_percent": 6.0}, "ground_state": {"method": "r²SCAN+rVV10", "program": "our DFT code", "energy_above_hull_meV_per_atom": 0, "magnetic_order_without_4f_moments": "none"}, "notes_on_the_results": {"notes": ["Every transition is moved up by 0.31 eV, which makes the least direct gap 1.80 eV, as in HSE06. The band gap in HSE06 is 0.93 eV, and without phonons nothing is absorbed between the two.", "The transition across r²SCAN+rVV10's least direct gap, at the zone-boundary point k = (0, 0, 1.5), is weak: its Kane energy 2|p|²/m is 0.03 eV, as a mean over polarisations (0.04 across c and 0.00 along c). That is summed over the 2 transitions within about 0.03 eV of the lowest. The first transition at that point whose mean Kane energy is 1 eV or more lies 0.99 eV higher.", "Direct absorption that is under 1 per μm, but can still matter in a thick piece, begins at the least direct gap of 1.80 eV.", "The polarisations' onsets lie close together: their spread, from where one reaches 1 per μm to where all do, is 0.04 eV.", "Up to 9 eV, the mean ε₂, smoothed, has peaks of 13 at 3.1 eV and 19 at 4.5 eV.", "Light of 589 nm lies above the direct gap, so the index there is the real part of a complex one, which we haven't tested and which can change fast with the wavelength. The mean index rises by 0.5447 from 656 to 486 nm, for an Abbe number of 4.7, which doesn't count, since the crystal absorbs at or near those wavelengths.", "Sunlight (AM1.5G) offers 51.7 mA/cm² above the band gap of 0.93 eV, of which a film 500 nm thick on a mirror, with no reflection at its front, absorbs 10.8 by direct transitions. With only the radiative loss of a perfect absorber with that gap, a film's efficiency would be 6.0%. With so indirect a gap a real film also absorbs with a phonon's help, as silicon does, and could be far more efficient.", "Spin–orbit coupling, which is left out, narrows the least direct gap by an estimated 0.17 eV, and may move the onsets by as much. The absorption at 589 nm could then be much stronger.", "The remaining notes are on the crystal's structure and ground state.", "The ground state's band edges weren't searched for again with spin–orbit coupling, so its gap with that may be too wide."], "on_the_method": {"known_error": "We have no test with 4f electrons held in the core, and in our tests on 54 other crystals with direct gaps over 1.2 eV, it missed the refractive index measured below the gap by 3% on average."}}, "run_times": {"this_property": ["Our DFT code, HSE06 single point with band energies (4 atoms, 108 k-points, bands at 2 k-points): 19 s on 16 vCPUs (AMD EPYC).", "Our DFT code, r²SCAN+rVV10 single point with independent-particle optics, 2 runs (4 atoms, 256 k-points): 15 s (1 k-point for the optics, 13 empty bands) and 3.2 min (31 empty bands) on 4 vCPUs (AMD EPYC).", "Together these used 19 vCPU-minutes."]}}